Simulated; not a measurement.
{"fragment": "Co(CO)4", "formula": "CoC4O4", "covered_by": "N(CH3)2*, 3 in the cell, or 2.6 a nm²", "face": "CoSi(100)", "about": "Part of a network of reactions for the thermal atomic layer deposition of CoSi on itself. The slab was cut from the crystal at rev-vdW-DF2's lattice (a = 4.419 Å), and is 7.5 Å thick, with its lowest 50% of atoms held and Co and Si outermost. In rev-vdW-DF2 it had the lowest surface energy, by only 1 to 3%, of 29 endings of 6 low-index faces that aren't polar, each in its smallest cell, at chemical potentials midway between those of the film's equilibria with its two neighbouring solids. In rev-vdW-DF2's tests of this slab with Cl, CO and an adatom, a finer k-mesh than the energies' moved an energy of adsorption by up to 0.008 eV (0.5%), a wider cell (where the site was the same) by 0.005 eV (0.3%), and more held layers by 0.01 eV (0.7%), where the percentages are of those energies' mean size. The clean slab has no moment in rev-vdW-DF2, but r²SCAN+rVV10 has a magnetic state that is 20 meV an atom lower, which isn't used.", "method": "Plane-wave PAW DFT in our DFT code. rev-vdW-DF2 made the structures and vibrations, from starts that learned potentials proposed, and r²SCAN+rVV10, optB88-vdW and RPBE are single points on those structures. optB88-vdW is close kin to rev-vdW-DF2, so their agreement shows little. RPBE has no dispersion, so it binds large fragments too weakly, to the slab and to each other. A star marks what is adsorbed. Energies are electronic, with no zero-point energy unless they say so. PET-MAD ran with D3 dispersion. The slab is Co48Si48, with its lowest 48 atoms held, in a cell of 1.17 nm² by 27.5 Å, with a dipole correction. Its k-mesh is 2×2 shifted for structures and 3×3 for energies, which are extrapolated from a Gaussian smearing of 0.2 eV. Each energy had a search for lower electronic states. rev-vdW-DF2's also tested for a magnet, and the other methods have spin only where it found one. In a bond or a structure the slab's atoms are marked (s) and the layer's (l), and z is from the slab's highest atom under the layer alone. Atoms count as bonded within 1.22 times the sum of their covalent radii plus 0.1 Å, and hollows of different stacking aren't told apart. Wavenumbers are with the slab held still, so by the reduced mass the stretch of a bond to one of its atoms is too low, by up to about half where that atom is much the lighter. The layer is held still too, so the stretch of a heavy atom's bond to one of its light atoms can be several times too low. The layer's copies are spectators, and whatever the equation names is added to them. Every structure has that same count, which stay whole on the slab but are arranged anew, and its energy is taken against the layer alone, as its own search arranged it, which needn't be the lowest way. What is added can squeeze the spectators into the rest of a small cell, which can cost more than on a wide face at this coverage. Only a metal atom that is added, bare or in a complex, may bond to spectators, and not if one of its ligands is their like. Any other bond to one counts as another species, and so as another step. Whether such a layer would form, or last at a process's temperature, isn't tested here.", "the_layer_alone_in_rev-vdW-DF2": {"copies_by_their_bonds": {"N to 1 Co and 1 Si": 3}}, "known_errors": ["Against 9 binding energies of H, O and small molecules on Ru, Rh and Ir, derived from measurements, the mean absolute error was 0.33 eV (29% of the mean size) in rev-vdW-DF2, 0.49 (43%) in r²SCAN+rVV10, 0.33 (29%) in optB88-vdW and 0.29 (25%) in RPBE. In rev-vdW-DF2, all of them were too strong. RPBE's error is mostly that of NH₃ and two alkanes, which it binds too weakly or not at all. In rev-vdW-DF2, 7 differences between them of over 0.2 eV (0.61 on average) were 25% off, and 100% had the right sign. So rev-vdW-DF2 missed our pass mark (0.2 eV and 25%, with differences under 50% off and 85% right in sign). Trends between faces are barely tested. No measured case had a halogen, a precursor or a large ligand, or was on Mo or a compound.", "In all 26 whole reactions that were checked against tabulated enthalpies (of metal halides, carbonyls and RuO₄), all four methods put the way from the gaseous precursor to the film too far uphill, by a mean 1.6 to 1.9 eV a molecule (47% to 57% of the mean size). Their spread doesn't show this error, and how it's shared among the steps is unknown.", "That check is of clean faces. Among spectators only two values were checked, water's binding among O on Ru and CO's barrier to burning among O on Rh (with 0.44 of a layer, against the measured 0.5), and the mean absolute error was 0.18 eV (20% of the mean size) in rev-vdW-DF2, 0.33 (37%) in r²SCAN+rVV10, 0.18 (21%) in optB88-vdW and 0.27 (30%) in RPBE. These are too few for a pass.", "A lower arrangement may exist. A fragment that is no step's reactant has seldom had such a start.", "Of 161 random states and tops on covered faces, a search twice as long from another seed found one lower by over 0.1 eV for 29 (18%), by 1.12 eV at most, and only a higher one for 25. It found one for 1 of the 2 that had none.", "In 14 random cases with no spin in the narrower cells, VASP's r²SCAN+rVV10 gave the saddles' heights over their two ends within 0.008 eV of this program's on average (1.0% of their mean size), and 0.04 eV at worst."], "search": "The learned potential PET-MAD relaxed 56 starts, and then 32 changes to the lowest. The starts brought the free molecule down onto the layer or into a hole in it, or took its poses from the clean face, so a lower form may lie behind a barrier. Some were set aside, as it broke up (12 starts). Another learned potential relaxed the lowest again. DFT relaxed 6 of the proposed structures.", "reaction": "Co(CO)4(g) → Co(CO)4*", "its_energy_eV": {"covered": {"rev-vdW-DF2": -2.75, "r²SCAN+rVV10": -2.86, "optB88-vdW": -2.85, "RPBE": -1.03, "range": "1.83 eV, 77% of their mean size (0.11 eV without RPBE)", "signs": "agree"}}, "entrance": "PET-MAD pressed the molecule through the layer onto the slab and lifted it off in several ways, and DFT relaxed only the highest point of the lowest one or two, with the height of its centre held and springs that keep its bonds from stretching far, which can raise it. A point whose layer then moved by over 0.8 Å is passed over, so the easiest way in may be lower. It lay 4.0 Å from the slab, and at -0.73 eV against the free molecule in rev-vdW-DF2. So no clear barrier over the gas was seen, but the potential may hide one further in.", "in_rev-vdW-DF2": {"bonded": "Co to 1 Co and 1 Si; C to 1 Co", "bonds_to_the_slab_Å": {"Co1–Si(s)": [2.45], "Co1–Co(s)": [2.6], "C4–Co(s)": [1.82]}, "own_bonds_Å": {"Co1–C2": 1.78, "C2–O3": 1.16, "Co1–C4": 2.06, "C4–O5": 1.19, "Co1–C6": 1.77, "C6–O7": 1.16, "Co1–C8": 1.76, "C8–O9": 1.16}, "bader_charge_e": -0.66, "bader_charges_e": {"Co1": 0.48, "C2": 0.93, "O3": -1.13, "C4": 0.72, "O5": -1.15, "C6": 0.88, "O7": -1.15, "C8": 0.91, "O9": -1.14}, "work_function_eV": {"the_layer_alone": 3.65, "with_it": 4.47}, "moment_of_the_cell_μB": 0.3, "wavenumbers_cm-1": "47 67 72 80 95 104 108 112 114 153 235 341 354 365 404 443 468 482 503 525 532 557 564 1759 1931 1949 1995", "to_the_nearest_spectators_Å": ["O5–H(l) 2.50", "O9–H(l) 2.57", "C2–H(l) 2.57"], "structure_Å": "Co1 0.00 0.00 2.15; C2 -1.13 0.89 3.20; O3 -1.80 1.48 3.94; C4 0.51 1.92 1.59; O5 0.96 2.78 2.27; C6 -0.70 -1.62 2.30; O7 -1.09 -2.65 2.67; C8 1.42 -0.24 3.17; O9 2.19 -0.48 4.00; Si(s) 0.95 -0.79 0.03; Co(s) -0.01 1.37 -0.07; H(l) -0.43 4.78 2.86; H(l) 3.84 1.25 3.06; H(l) -3.11 -0.73 3.01"}, "notes": ["On the clean face it relaxed to Co(CO)2* + 2 CO*."], "doubts": ["Some of these results are doubtful; see the notes after them."], "notes_on_the_results": {"doubts": ["Co(CO)4* has a moment, but r²SCAN+rVV10 would make the whole slab a magnet. So that method ran without spin, and its energy includes rev-vdW-DF2's change with spin, of -0.00 eV.", "In rev-vdW-DF2 2 of 6 starts of Co(CO)4* didn't stay as they were. The lowest of those became Co(CO)3* + CO*, 1.34 eV below the given state, which may be short-lived.", "On PET-MAD 12 of 56 starts of Co(CO)4* broke up, so it may split where it reaches the slab, as most of those starts put it in a ready hole in the layer. Its state is only the lowest that stayed whole."]}, "run_times": ["a search for a fragment's layers with the learned potential PET-MAD (168 atoms): 3,840 s on 16 vCPUs (AMD EPYC).", "anneals by molecular dynamics, and relaxations with a learned potential, and not DFT (123 atoms): 62 s on one shared H100.", "relaxations with a learned potential, and not DFT, 2 runs (123 to 132 atoms): 1 to 2 s each on one shared H100.", "rev-vdW-DF2 relaxation of a slab in our DFT code, 10 runs (123 to 132 atoms): 98 to 6,937 s each on 16 vCPUs (AMD EPYC, Intel Xeon).", "rev-vdW-DF2 single point on a slab in our DFT code, with a search for lower electronic states, 7 runs (123 to 132 atoms): 28 to 1,347 s each on 16 vCPUs (AMD EPYC, Intel Xeon).", "a search for a fragment's poses with the learned potential PET-MAD (105 atoms): 2,610 s on 16 vCPUs (AMD EPYC).", "a search for a fragment's poses among spectators with the learned potential PET-MAD (132 atoms): 1,576 s on 16 vCPUs (AMD EPYC).", "r²SCAN+rVV10 single point on a slab in our DFT code, with a search for lower electronic states, 4 runs (123 to 132 atoms): 166 to 244 s each on 16 vCPUs (AMD EPYC).", "optB88-vdW single point on a slab in our DFT code, with a search for lower electronic states, 2 runs (123 atoms): 58 to 87 s each on 16 vCPUs (AMD EPYC).", "RPBE single point on a slab in our DFT code, with a search for lower electronic states, 2 runs (123 atoms): 45 to 51 s each on 16 vCPUs (AMD EPYC).", "rev-vdW-DF2 single point on a slab in our DFT code, with a search for lower electronic states, 2 runs (132 atoms): 285 to 1,125 s each on 32 vCPUs (AMD EPYC, Intel Xeon).", "rev-vdW-DF2 force constants of an adsorbate by finite differences in our DFT code, 2 runs (132 atoms): 1,750 to 4,711 s each on 16 vCPUs (Intel Xeon).", "optB88-vdW single point on a slab in our DFT code, with a search for lower electronic states, 2 runs (132 atoms): 604 to 842 s each on 32 vCPUs (AMD EPYC).", "RPBE single point on a slab in our DFT code, with a search for lower electronic states, 2 runs (132 atoms): 571 to 723 s each on 32 vCPUs (AMD EPYC).", "rev-vdW-DF2 relaxation with a molecule's height held in our DFT code, with the learned potential PET-MAD choosing the steps, 2 runs (132 atoms): 1,297 to 3,060 s each on 16 vCPUs (Intel Xeon)."]}